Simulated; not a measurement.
{"formula": "KLiBaBr4", "space_group": "P2_1/m", "property": "orbital make-up of the electronic states", "method": {"name": "r²SCAN+rVV10, with Löwdin's projections of the states", "program": "our DFT code", "known_error": "In our tests on 61 crystals, our DFT code and VASP agreed within 0.05 eV on a centre and 1 point on a share nine times in ten, but another choice of orbitals often changes a share by 10 to 60% of itself, and typically moves a centre by 0.1 eV, or by 0.3 for an early metal's d and 0.7 for a metal's p."}, "notes": ["Our DFT code projects the states on free atoms' orbitals, made orthogonal by Löwdin's method, and our own script averages over energy, so counts and shares are approximate.", "A shell's centre is the mean energy of the middle 80% of its filled states, over all its element's atoms, and its marks are the means around their 10% and 90% points. Its count includes its share of the bonds, so a formally empty shell has one too.", "Energies are from the valence-band top, and states are counted down to −17 eV. A shell may have gaps between its marks, so its centre is a mean and needn't be a level. Weight in a distant band can pull a mark far out, and the centre too.", "The shares of the highest filled and the lowest empty state are means over any states that are degenerate with them. Those within 0.3 eV can differ, since a flatter band nearby can outweigh that state.", "The rest of the states lies in shells that aren't named, such as most elements' outer s, or in no orbital, as between the atoms. At the lowest empty state it is so large that the named shells are a poor description. Most metals' empty p shells aren't projected on, so their neighbours' counts and shares take in part of that weight.", "The empty d shell of Ba is projected on for the shares, and not for the counts.", "The d shell of Ba is wide enough to take in part of the neighbours' states, so its weight in the filled states can be too high.", "These states are calculated without spin–orbit coupling, which would split Ba 5p and Br 4p.", "The remaining notes are on the crystal's structure and ground state.", "The gap of a halide in r²SCAN+rVV10 is typically 25 to 35% too narrow, by our tests."], "values": {"filled_shells": {"K 3p": {"electrons_per_atom": 6.0, "centre_eV": -12.13, "lower_mark_eV": -12.2, "upper_mark_eV": -12.1}, "Ba 5p": {"electrons_per_atom": 6.0, "centre_eV": -11.47, "lower_mark_eV": -12.0, "upper_mark_eV": -11.3}, "Br 4p": {"electrons_per_atom": 5.8, "centre_eV": -1.28, "lower_mark_eV": -2.2, "upper_mark_eV": -0.5}}, "shares_within_0.3_eV_of_the_valence_band_top_percent": {"Br 4p": 98, "Ba 5d": 1, "the rest": 1}, "shares_within_0.3_eV_of_the_conduction_band_bottom_percent": {"Ba 5d": 58, "Br 4p": 3, "the rest": 39}, "shares_of_the_highest_filled_state_percent": {"Br 4p": 98, "Ba 5d": 1, "the rest": 1}, "shares_of_the_lowest_empty_state_percent": {"Ba 5d": 13, "Br 4p": 1, "the rest": 86}}, "structure": {"cell": {"a": 7.007, "b": 7.226, "c": 9.193, "beta": 109.67}, "sites": [["K", "2e", 0.1997, 0.25, 0.0455], ["Li", "2e", 0.7607, 0.25, 0.1928], ["Ba", "2e", 0.2657, 0.25, 0.5717], ["Br", "2e", 0.573, 0.25, 0.3783], ["Br", "2e", 0.591, 0.25, 0.9127], ["Br", "4f", -0.009, 0.4965, 0.7266]], "relaxed_in": "r²SCAN+rVV10", "starting_structure": "a calculated one from the Alexandria database"}, "ground_state": {"method": "r²SCAN+rVV10", "program": "our DFT code", "energy_above_hull_meV_per_atom": 38, "magnetic_order": "none"}, "notes_on_the_results": {"notes": ["The highest energy at which K 3p holds most of the states is −12.05 eV, and the next band begins 0.40 eV above that. The highest energy at which Ba 5p holds most of the states is −11.25 eV, and the next band begins 8.50 eV above that."]}, "run_times": {"this_property": ["Our DFT code, r²SCAN+rVV10 single point with density of states, 2 runs (14 atoms, 48 k-points, 504-point k-mesh for the density of states): 32 to 42 s each on 16 vCPUs.", "Of these, the runs added for the analysis of the shells (methods run: r²SCAN+rVV10) used 8.5 vCPU-minutes.", "Of these, the runs added for the analysis of the band edges (methods run: r²SCAN+rVV10) used 11 vCPU-minutes.", "A calculation may also rest on runs that weren't added for it."]}}